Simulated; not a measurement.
{"material": "amorphous SiO₂", "defect": "Hf in place of Si", "method": "These results are calculated by density functional theory, in the hybrid HSE06 unless a key names another functional. The film is modelled by 6 periodic cells, with no surface, which were chosen from 12 for a low energy, a wide gap and few dangling bonds. First the learned potential PET-MAD-S 1.6 quenched them from the melt at about 80 K/ps, with springs to keep hot anions from pairing. r²SCAN then aged each by keeping whichever of over 100 local disturbances lowered it, and r²SCAN+rVV10 relaxed it to zero stress. Plain r²SCAN then relaxed its atoms once more. Each site is a random Si atom of a cell. The film only relaxes about the defect, and isn't melted or annealed with it, so an impurity that was there during growth may be bonded otherwise. Our plane-wave PAW DFT code relaxed each charge at fixed volume and spin, first in r²SCAN (500 eV) from distorted starts and from the neighbouring charges' structures, and then in HSE06 (450 eV) from the best of those, at the k-point (¼, ¼, ¼), with Γ too for the band edges. Spin–orbit coupling and zero-point motion are left out. Charged cells have Kumagai and Oba's correction, and vertical levels that of Gake et al., both in our own code, with the film's dielectric constants from perturbation theory in r²SCAN, at Γ in one to three of its cells.", "known_error": "In our tests, mostly on vacancies, H and main-group guests in oxides and nitrides, a site's thermodynamic level in HSE06 moved by 0.05 eV in VASP at the same structures (root mean square), by 0.2 in a cell four times as large, and by 0.2 with 60% more starts, which moved a mean of six sites by 0.1. Most hardly moved, and a few by 1 eV or more. Those starts moved HSE06's vertical levels by 0.4 eV, and formation energies in both HSE06 and r²SCAN by 0.2, apart from two sites in Si₃N₄. Where we compared them, HSE06's gaps of such cells lay from about 1.5 eV under measured ones (SiO₂ and AlN) to about 1 over (Nb₂O₅), so whether a level near an edge is in a real film's gap isn't settled.", "check_against_measurements": "In HSE06, eleven vertical levels in amorphous oxides were 0.9 eV from measured absorption, photoemission and detrapping energies (root mean square), which misses our bar of 0.6, though an absorption also has the attraction that these leave out. The error in a change was 1.2 eV, against 2.1 for predicting none. HSE06's thermodynamic levels in two silicate glasses failed against redox potentials in melts: under 80% of pairs were in order, and changes were worse than predicting none. A melt compensates each charge and these cells don't, and the errors follow the defect's charge, by about 1 eV for each unit.", "warnings": ["Some of these results are doubtful; see the notes after them."], "definitions": "A level is the Fermi level at which two relaxed charges are equal in energy, whatever barrier lies between them. A vertical level keeps the atoms of its first charge, and has no attraction between electron and hole. Each method's edges are its own highest filled and lowest empty levels of the same cell with nothing added. They can be tail states, and they and the film's own traps can lie on the miscoordinated atoms that a fast quench leaves. U is the level at which a charge gains an electron less that at which it loses one. It is given only at sites where every carrier is on or beside the defect, and the spin on the Hf changes in both steps with no bond between anions made or broken, so its mean needn't be the difference of the mean levels. A carrier counts as spread if under about half of it lies in a sphere of 15 atoms' volume. So small a cell can't hold a shallow, hydrogen-like state. A state with no unpaired electron is spin-restricted. Each method has its own state of each charge, which is the lowest that it found, except that one with a spread carrier has to be 0.7 eV lower to count, and one with a carrier trapped elsewhere 0.5 eV. Charges that weren't tried can be lower, as the film itself can trap further carriers. A bond is any contact within 0.45 Å of the covalent radii's sum that no third atom bridges at over 80°. Formation energies have the Fermi level at the method's own valence edge, and exchange atoms with hcp Hf and Si. They leave out what the glass itself gained, where undoing the defect shows a gain. If the Hf held all the change, its formal valence would be the charge plus 4. An atom's spin or share is that in its Voronoi cell.", "charges_tried": ["+1", "0", "−1"], "site": "2 of 6", "place_angstrom": [4.38, 2.0, 8.19], "bonds_of_the_Si_that_was_there_in_r2scan": "O at 1.59, O at 1.61, O at 1.62, O at 1.63 Å", "the_host_cells_atoms_by_number_of_bonds_in_r2scan": {"O": {"2": 72}, "Si": {"4": 36}}, "structure_before_relaxing_made_from_the_r2scan_host": {"lattice_angstrom": [[11.727, 0.015, -0.007], [0.015, 11.403, 0.171], [-0.007, 0.171, 11.573]], "positions_angstrom": {"O1": [3.82, 2.45, 1.67], "O2": [4.86, 1.62, 11.24], "O3": [5.85, 9.45, 1.54], "O4": [7.17, 10.68, 3.38], "O5": [0.85, 3.22, 7.81], "O6": [8.36, 8.76, 2.03], "O7": [6.43, 3.31, 5.99], "O8": [9.11, 4.17, 11.43], "O9": [11.18, 3.27, 10.03], "O10": [3.22, 9.47, 1.35], "O11": [8.32, 3.77, 4.19], "O12": [1.16, 5.36, 11.24], "O13": [7.91, 1.78, 7.53], "O14": [8.79, 6.46, 0.84], "O15": [11.63, 5.28, 2.88], "O16": [5.78, 6.83, 11.23], "O17": [3.09, 5.37, 9.44], "O18": [7.32, 2.04, 10.7], "O19": [3.64, 5.29, 0.4], "O20": [8.17, 5.28, 6.36], "O21": [9.35, 11.15, 6.89], "O22": [2.46, 0.52, 0.26], "O23": [4.16, 6.84, 4.23], "O24": [1.59, 3.27, 2.78], "O25": [9.71, 1.6, 11.51], "O26": [4.35, 0.02, 2.32], "O27": [10.11, 4.2, 7.78], "O28": [1.82, 3.36, 5.32], "O29": [9.74, 2.1, 5.67], "O30": [3.39, 2.97, 7.4], "O31": [10.5, 1.63, 8.13], "O32": [2.71, 7.66, 7.98], "O33": [7.91, 6.12, 9.99], "O34": [2.26, 5.29, 6.94], "O35": [10.15, 9.5, 11.03], "O36": [11.37, 3.28, 1.02], "O37": [10.45, 6.17, 10.46], "O38": [9.48, 6.71, 3.33], "O39": [6.07, 1.78, 3.05], "O40": [0.41, 8.67, 6.94], "O41": [2.91, 10.07, 10.35], "O42": [8.49, 11.21, 10.05], "O43": [2.39, 10.21, 7.74], "O44": [5.48, 5.63, 2.1], "O45": [10.49, 5.0, 5.21], "O46": [3.56, 0.79, 8.89], "O47": [9.61, 8.83, 5.98], "O48": [8.69, 1.38, 3.32], "O49": [3.83, 4.37, 3.79], "O50": [10.86, 8.05, 1.54], "O51": [5.88, 4.16, 11.47], "O52": [2.65, 8.63, 5.55], "O53": [0.72, 6.24, 8.84], "O54": [0.58, 7.9, 10.9], "O55": [0.8, 9.96, 0.5], "O56": [4.88, 9.89, 8.46], "O57": [7.2, 9.56, 7.13], "O58": [11.51, 7.32, 4.8], "O59": [6.25, 5.4, 4.52], "O60": [7.83, 11.16, 0.94], "O61": [7.63, 8.71, 10.56], "O62": [7.03, 0.81, 5.27], "O63": [10.34, 6.71, 7.13], "O64": [10.8, 2.86, 3.47], "O65": [5.33, 1.24, 7.14], "O66": [3.54, 1.84, 4.09], "O67": [5.32, 2.93, 9.14], "O68": [4.46, 9.29, 3.81], "O69": [5.12, 8.33, 6.26], "O70": [9.31, 9.15, 8.58], "O71": [6.15, 7.63, 8.66], "O72": [2.7, 3.19, 10.94], "Si73": [8.33, 0.85, 11.11], "Si74": [0.28, 6.41, 10.38], "Si75": [0.06, 3.68, 2.53], "Si76": [5.88, 2.74, 10.65], "Si77": [4.47, 9.85, 2.3], "Si78": [10.8, 6.07, 4.03], "Si79": [5.82, 8.86, 7.63], "Si80": [11.47, 8.79, 0.22], "Si81": [9.37, 1.3, 7.03], "Si82": [6.67, 1.8, 6.49], "Si83": [3.46, 10.57, 8.91], "Si84": [10.33, 3.1, 11.4], "Si85": [8.88, 9.63, 10.06], "Si86": [6.84, 7.34, 10.1], "Si87": [11.11, 3.1, 8.43], "Si88": [3.4, 1.83, 0.23], "Si89": [8.82, 9.66, 7.13], "Si90": [2.02, 8.8, 7.04], "Si91": [7.33, 9.98, 1.93], "Si92": [4.92, 5.55, 3.63], "Si93": [2.36, 10.31, 0.25], "Si94": [4.12, 8.26, 4.99], "Si95": [10.93, 7.91, 6.2], "Si96": [4.49, 1.52, 2.82], "Si97": [7.23, 0.81, 3.68], "Si98": [7.3, 4.45, 5.26], "Si99": [9.41, 2.56, 4.17], "Si100": [9.04, 5.75, 11.09], "Si101": [2.69, 3.24, 3.97], "Si102": [2.24, 6.15, 8.3], "Si103": [2.64, 4.81, 10.9], "Si104": [9.36, 7.51, 1.93], "Si105": [5.25, 5.38, 0.51], "Si106": [9.77, 5.28, 6.65], "Si107": [2.07, 3.68, 6.87], "Hf108": [4.38, 2.0, 8.19]}}, "gap_in_hse06_ev": 7.51, "gap_in_r2scan_ev": 6.36, "levels": [{"charges": "+1/0", "above_valence_edge_in_hse06_ev": 0.26, "below_conduction_edge_in_hse06_ev": 7.25, "above_valence_edge_in_r2scan_ev": -0.29, "notes_on_hse06": ["Here the spin changes on the atoms beside the Hf, and hardly on the Hf itself."]}, {"charges": "0/−1", "above_valence_edge_in_hse06_ev": 7.34, "below_conduction_edge_in_hse06_ev": 0.17, "above_valence_edge_in_r2scan_ev": 6.38}], "vertical_levels": [{"from_charge": "+1", "to_charge": "0", "above_valence_edge_in_hse06_ev": 1.94, "below_conduction_edge_in_hse06_ev": 5.57}, {"from_charge": "−1", "to_charge": "0", "above_valence_edge_in_hse06_ev": 4.33, "below_conduction_edge_in_hse06_ev": 3.19}], "states_in_hse06": [{"charge": "+1", "unpaired_electrons": 1, "carriers": "on or beside the defect", "lowest_of_the_charges_tried_at_fermi_levels": "below 0.26 eV", "formation_energy_in_r2scan_ev": -0.95, "correction_included_in_hse06_ev": 0.65, "bonds_of_the_added_Hf": "O at 1.90, O at 1.90, O at 1.91, O at 2.19, O at 2.34 Å", "atoms_with_most_spin": [{"atom": "O67", "spin": 0.86, "from_the_added_atom_angstrom": 2.3, "bonds": "Si at 1.69, Hf at 2.34 Å"}], "other_minima": [{"uncorrected_energy_over_this_in_hse06_ev": 0.06, "unpaired_electrons": 1}], "unpaired_electrons_tried_in_either_method": [1], "starts": {"HSE06": 3, "r²SCAN": 9}, "largest_force_ev_per_angstrom": 0.023, "relaxed_positions_of_atoms_that_moved_over_0.15_angstrom": {"O1": [4.11, 2.26, 1.54], "O2": [4.64, 2.34, 10.69], "O3": [5.86, 9.6, 1.54], "O4": [7.14, 10.52, 3.57], "O5": [1.03, 3.24, 7.78], "O6": [8.27, 8.63, 2.13], "O7": [6.43, 3.23, 6.16], "O8": [9.06, 4.18, 11.22], "O11": [8.32, 3.51, 4.35], "O12": [1.16, 5.67, 11.32], "O13": [8.34, 1.92, 7.37], "O16": [5.75, 7.03, 11.27], "O18": [7.13, 1.96, 11.32], "O21": [9.44, 11.11, 6.77], "O22": [2.66, 0.53, 0.13], "O23": [4.19, 6.63, 4.63], "O24": [1.57, 3.18, 2.64], "O26": [4.18, -0.12, 2.6], "O27": [10.23, 4.04, 7.65], "O28": [1.77, 3.52, 5.18], "O29": [10.18, 1.94, 5.5], "O30": [3.54, 3.21, 7.11], "O31": [10.84, 1.5, 7.99], "O35": [10.1, 9.79, 11.13], "O36": [11.37, 3.48, 0.85], "O39": [6.07, 1.58, 3.16], "O42": [8.32, 11.35, 10.2], "O44": [5.37, 5.99, 2.2], "O46": [3.35, 0.74, 8.81], "O47": [9.58, 8.72, 6.09], "O48": [8.69, 1.18, 3.45], "O49": [3.77, 4.39, 3.55], "O51": [6.03, 4.44, 11.79], "O54": [0.41, 8.11, 10.79], "O59": [6.27, 5.13, 4.44], "O60": [8.04, 11.1, 1.2], "O62": [6.96, 0.73, 5.44], "O64": [10.68, 2.85, 3.18], "O65": [5.88, 1.27, 7.78], "O67": [6.27, 3.5, 9.31], "O68": [4.46, 8.93, 3.67], "O70": [9.35, 9.35, 8.68], "O72": [2.4, 3.34, 11.2], "Si73": [8.33, 0.85, 11.38], "Si74": [0.23, 6.58, 10.36], "Si76": [6.12, 3.1, 10.94], "Si80": [11.41, 8.96, 0.23], "Si81": [9.72, 1.23, 6.87], "Si82": [6.91, 1.78, 6.67], "Si85": [8.84, 9.81, 10.13], "Si87": [11.27, 3.02, 8.34], "Si88": [3.34, 1.97, 0.18], "Si91": [7.35, 9.93, 2.08], "Si97": [7.22, 0.66, 3.86], "Si98": [7.31, 4.3, 5.32], "Si99": [9.49, 2.41, 4.13], "Si103": [2.55, 4.95, 10.98], "Si105": [5.24, 5.66, 0.64], "Si107": [2.1, 3.81, 6.72], "Hf108": [4.44, 2.28, 8.51]}}, {"charge": "0", "unpaired_electrons": 0, "lowest_of_the_charges_tried_at_fermi_levels": "above 0.26 eV and below 7.34 eV", "formation_energy_in_r2scan_ev": -1.24, "bonds_of_the_added_Hf": "O at 1.92, O at 1.93, O at 1.96, O at 2.05, O at 2.25 Å", "unpaired_electrons_tried_in_either_method": [0], "starts": {"HSE06": 1, "r²SCAN": 7}, "largest_force_ev_per_angstrom": 0.029, "relaxed_positions_of_atoms_that_moved_over_0.15_angstrom": {"O1": [4.02, 2.28, 1.57], "O2": [4.68, 2.16, 10.75], "O4": [7.16, 10.56, 3.5], "O5": [1.0, 3.24, 7.78], "O6": [8.25, 8.62, 2.11], "O8": [9.09, 4.18, 11.24], "O11": [8.33, 3.58, 4.27], "O12": [1.16, 5.61, 11.31], "O13": [8.24, 1.86, 7.43], "O18": [7.18, 2.01, 11.28], "O22": [2.61, 0.51, 0.17], "O23": [4.16, 6.66, 4.59], "O26": [4.2, -0.11, 2.57], "O27": [10.21, 4.06, 7.67], "O28": [1.79, 3.51, 5.21], "O29": [10.04, 1.94, 5.51], "O30": [3.54, 3.25, 7.18], "O31": [10.78, 1.52, 7.99], "O34": [2.14, 5.42, 6.9], "O35": [10.1, 9.73, 11.11], "O36": [11.37, 3.42, 0.89], "O39": [6.06, 1.62, 3.12], "O42": [8.34, 11.33, 10.16], "O44": [5.37, 5.96, 2.19], "O46": [3.38, 0.75, 8.89], "O47": [9.56, 8.72, 6.08], "O49": [3.8, 4.38, 3.6], "O51": [6.02, 4.36, 11.82], "O54": [0.45, 8.08, 10.86], "O59": [6.28, 5.2, 4.46], "O60": [8.03, 11.08, 1.12], "O64": [10.74, 2.85, 3.25], "O65": [5.7, 1.14, 7.49], "O67": [6.05, 3.46, 9.26], "O68": [4.48, 8.97, 3.69], "O70": [9.31, 9.29, 8.68], "O72": [2.45, 3.31, 11.13], "Si73": [8.32, 0.87, 11.32], "Si74": [0.24, 6.56, 10.39], "Si76": [6.11, 3.09, 10.81], "Si80": [11.4, 8.94, 0.26], "Si81": [9.63, 1.23, 6.9], "Si82": [6.87, 1.74, 6.6], "Si85": [8.83, 9.78, 10.13], "Si87": [11.25, 3.03, 8.35], "Si99": [9.47, 2.44, 4.1], "Si105": [5.25, 5.58, 0.63], "Si107": [2.11, 3.81, 6.76], "Hf108": [4.55, 2.28, 8.51]}}, {"charge": "−1", "unpaired_electrons": 1, "carriers": "on or beside the defect", "lowest_of_the_charges_tried_at_fermi_levels": "above 7.34 eV", "formation_energy_in_r2scan_ev": 5.14, "correction_included_in_hse06_ev": 0.18, "bonds_of_the_added_Hf": "O at 1.96, O at 1.96, O at 1.98, O at 2.05, O at 2.30, Si at 3.29 Å", "atoms_with_most_spin": [{"atom": "Si103", "spin": 0.4, "from_the_added_atom_angstrom": 3.3, "bonds": "O at 1.65, O at 1.66, O at 1.72, O at 1.73, Hf at 3.29 Å"}, {"atom": "Hf108", "spin": 0.17}, {"atom": "O72", "spin": 0.13, "from_the_added_atom_angstrom": 3.3, "bonds": "Si at 1.59, Si at 1.73 Å"}, {"atom": "O17", "spin": 0.11, "from_the_added_atom_angstrom": 3.5, "bonds": "Si at 1.59, Si at 1.72 Å"}], "unpaired_electrons_tried_in_either_method": [1], "starts": {"HSE06": 1, "r²SCAN": 8}, "largest_force_ev_per_angstrom": 0.031, "relaxed_positions_of_atoms_that_moved_over_0.15_angstrom": {"O1": [3.87, 2.12, 1.72], "O2": [4.71, 2.04, 10.94], "O3": [5.82, 9.87, 1.51], "O4": [7.21, 10.54, 3.61], "O6": [8.01, 8.5, 2.15], "O9": [11.13, 3.13, 9.95], "O10": [3.28, 9.31, 1.25], "O12": [1.24, 5.23, 10.89], "O13": [8.08, 1.83, 7.55], "O14": [9.01, 6.51, 0.75], "O17": [3.15, 5.72, 9.31], "O18": [7.22, 1.9, 11.36], "O19": [3.71, 5.12, 0.2], "O22": [2.66, 0.34, 0.22], "O23": [4.0, 6.65, 4.58], "O25": [9.76, 1.65, 11.64], "O26": [3.93, -0.27, 2.81], "O28": [1.73, 3.6, 5.31], "O30": [3.47, 3.47, 7.28], "O31": [10.65, 1.55, 7.96], "O32": [2.82, 7.8, 7.64], "O34": [1.78, 5.52, 7.03], "O36": [11.39, 3.42, 0.92], "O37": [10.53, 6.1, 10.26], "O38": [9.41, 6.58, 3.3], "O39": [5.87, 1.45, 3.21], "O40": [0.44, 8.74, 6.71], "O41": [2.78, 9.9, 10.25], "O42": [8.5, 11.26, 10.28], "O43": [2.29, 10.32, 7.64], "O44": [5.21, 5.9, 2.17], "O46": [3.35, 0.77, 8.97], "O48": [8.52, 1.36, 3.37], "O50": [10.63, 8.4, 1.81], "O51": [6.09, 4.25, 11.96], "O52": [2.74, 8.92, 5.35], "O53": [0.85, 6.99, 9.02], "O54": [0.46, 7.65, 11.54], "O60": [8.2, 11.0, 1.24], "O62": [6.97, 0.79, 5.45], "O64": [10.66, 2.85, 3.27], "O65": [5.47, 1.39, 7.5], "O66": [3.36, 1.84, 4.21], "O67": [6.04, 3.4, 9.4], "O68": [4.69, 8.8, 3.58], "O70": [9.31, 9.31, 8.63], "O72": [2.35, 3.09, 11.24], "Si73": [8.4, 0.81, 11.43], "Si76": [6.11, 2.99, 10.94], "Si80": [11.41, 8.8, 0.44], "Si82": [6.72, 1.84, 6.67], "Si90": [2.03, 8.97, 6.81], "Si91": [7.33, 9.95, 2.1], "Si93": [2.39, 10.17, 0.18], "Si96": [4.28, 1.27, 3.01], "Si97": [7.14, 0.68, 3.87], "Si102": [2.19, 6.47, 8.28], "Si103": [2.76, 4.64, 10.59], "Si107": [2.01, 3.93, 6.87], "Hf108": [4.35, 2.46, 8.71]}}], "notes_on_the_results": {"warnings": ["HSE06 often shares a hole between two O in silica, as at five of our six sites of Al there, where spin resonance finds it on one."]}}